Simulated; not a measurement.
{"formula": "Y3NiGa3Sn2", "space_group": "P-62m", "property": "Mössbauer parameters", "of": {"nucleus": "119Sn"}, "method": {"name": "r²SCAN", "program": "dft", "known_error": "In our tests its isomer shifts missed 27 measured ones by 0.12 mm/s on average, and its splittings were typically a quarter off, and too large for tin(II)."}, "notes": ["The parameters are for atoms at rest. Velocities are for the γ ray of 23.87 keV. The splitting has the sign of eQVzz, for the excited level's tabulated quadrupole moment Q of −132 mb (Stone, IAEA, INDC(NDS)-0833, 2021).", "The isomer shift is against CaSnO₃ or SnO₂, from the density at the nucleus by a straight line that is fitted to the measured shifts of 27 sites. How well it ranks similar crystals hasn't been tested.", "Spin–orbit coupling is left out, which can move the gradients at and beside Sn. In our tests it moved some heavy elements' by next to nothing, and Bi's in Bi₂Se₃ by over half."], "structure": {"cell": {"a": 7.264, "c": 4.251}, "sites": [["Y", "3f", 0.3757, 0, 0], ["Ni", "1a", 0, 0, 0], ["Ga", "3g", 0.7829, 0, 0.5], ["Sn", "2d", "1/3", "2/3", 0.5]], "relaxed_in": "r²SCAN", "starting_structure": "a calculated one from the Alexandria database"}, "values": {"sites": {"Sn": {"isomer_shift_mm_per_s": 1.89, "quadrupole_splitting_mm_per_s": 1.49, "Vzz_1e21_V_per_m2": -18.0, "asymmetry": 0, "Vzz_axis": "along c"}}}, "ground_state": {"method": "r²SCAN", "program": "dft", "energy_above_hull_meV_per_atom": 75, "magnetic_order": "none"}, "notes_on_the_results": {"notes": ["By Löwdin's projections, Sn's valence shell holds 1.28 s and 3.00 p electrons, of which the p orbital along the axis of Vzz holds 1.16 electrons, and the two across it 0.92 each on average. These counts move charge from anions to cations, so they compare only between sites with like neighbours, and to about 0.03 electron. In our tests such counts followed large changes of a gradient, but not always those of about 10%. In a few test crystals an s electron was worth about +3.6 mm/s of shift, and a p electron −0.4."]}, "run_times": {"this_property": ["r²SCAN single point with electric field gradients (9 atoms, 2,736 k-points): 29 s on 16 vCPUs (AMD EPYC).", "r²SCAN single point with electric field gradients (9 atoms, 1,215 k-points): 40 s on 4 vCPUs (AMD EPYC).", "r²SCAN single point (9 atoms, 588 k-points): 40 s on 4 vCPUs (AMD EPYC).", "Together these used 13 vCPU-minutes."]}}